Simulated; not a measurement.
{"formula": "Sr4CuZnW2O12", "space_group": "P4/m", "property": "infrared spectrum", "method": {"name": "r²SCAN, from the harmonic vibrations at Γ and the Born charges, with those charges from Berry phases, and with the electronic permittivity in HSE06", "program": "dft", "known_error": "In our tests of r²SCAN on 200 measured infrared and Raman lines of 41 crystals, half of the frequencies were within 1.6% and nine in ten within 7%, soft ones worst, but no intensity was compared with a measurement; none of those tests was on a magnet."}, "notes": ["In our tests HSE06's electronic permittivity was 5% below the measured one in MnO, and 7 to 25% below PBEsol+U's in four oxides.", "By symmetry, the optical modes are 7Ag + 5Bg + 6Eg, seen in Raman spectra alone; 8Au + 11Eu, seen in infrared spectra alone; and 3Bu, seen in neither.", "Only a few kinds of bond are examined in naming a mode's motion, so it may also stretch others.", "The lines are at their harmonic, transverse frequencies. Stability away from Γ wasn't calculated. Intensities are areas, averaged over directions and for a mole of the formula as it's written. A relative one has the largest as 100, and is null where symmetry forbids the line. Brackets give the direction of the field that is absorbed. Only the main shares of the kinetic energy are given.", "The values leave out spin–orbit coupling.", "The remaining notes are on the crystal's structure and ground state.", "r²SCAN can choose the wrong magnetic order, or give one to a crystal that really has none."], "caution": "The crystal's structure or ground state is in some doubt; see the notes after the results.", "structure": {"cell": {"a": 5.481, "c": 8.268}, "sites": [["Sr", "4i", 0, 0.5, 0.2506], ["Cu", "1a", 0, 0, 0], ["Zn", "1d", 0.5, 0.5, 0.5], ["W", "1b", 0, 0, 0.5], ["W", "1c", 0.5, 0.5, 0], ["O", "2g", 0, 0, 0.2688], ["O", "2h", 0.5, 0.5, 0.2331], ["O", "4j", 0.2165, 0.2948, 0], ["O", "4k", 0.1939, 0.7093, 0.5]], "relaxed_in": "r²SCAN", "starting_structure": "a calculated one from the Materials Project"}, "values": {"infrared_active_lines": 19, "strongest_line_cm-1": 295, "its_intensity_km_per_mol": 4248, "total_intensity_km_per_mol": 21261, "highest_polar_longitudinal_frequency_cm-1": 775, "lines": [{"frequency_cm-1": 54, "symmetry": "Eg", "relative_intensity": null, "raman_active": true, "kinetic_energy": "O 95%"}, {"frequency_cm-1": 79, "symmetry": "Eu (⊥ c)", "relative_intensity": 0, "raman_active": false, "kinetic_energy": "W 49%, Sr 32%"}, {"frequency_cm-1": 97, "symmetry": "Bu", "relative_intensity": null, "raman_active": false, "kinetic_energy": "Sr 93%"}, {"frequency_cm-1": 99, "symmetry": "Eg", "relative_intensity": null, "raman_active": true, "kinetic_energy": "Sr 94%"}, {"frequency_cm-1": 107, "symmetry": "Au (∥ c)", "relative_intensity": 13, "raman_active": false, "kinetic_energy": "Zn 80%"}, {"frequency_cm-1": 122, "symmetry": "Eu (⊥ c)", "relative_intensity": 2, "raman_active": false, "kinetic_energy": "Sr 53%"}, {"frequency_cm-1": 131, "symmetry": "Eu (⊥ c)", "relative_intensity": 27, "raman_active": false, "kinetic_energy": "Sr 65%, W 16%"}, {"frequency_cm-1": 137, "symmetry": "Bg", "relative_intensity": null, "raman_active": true, "kinetic_energy": "Sr 100%"}, {"frequency_cm-1": 140, "symmetry": "Eg", "relative_intensity": null, "raman_active": true, "kinetic_energy": "Sr 97%"}, {"frequency_cm-1": 140, "symmetry": "Ag", "relative_intensity": null, "raman_active": true, "kinetic_energy": "O 61%, Sr 39%"}, {"frequency_cm-1": 150, "symmetry": "Au (∥ c)", "relative_intensity": 13, "raman_active": false, "kinetic_energy": "W 46%, Sr 36%, O 17%"}, {"frequency_cm-1": 155, "symmetry": "Au (∥ c)", "relative_intensity": 0, "raman_active": false, "kinetic_energy": "W 41%, Sr 29%"}, {"frequency_cm-1": 167, "symmetry": "Au (∥ c)", "relative_intensity": 15, "raman_active": false, "kinetic_energy": "Cu 74%", "motion": "stretches Cu–O"}, {"frequency_cm-1": 188, "symmetry": "Ag", "relative_intensity": null, "raman_active": true, "kinetic_energy": "O 63%, Sr 37%"}, {"frequency_cm-1": 189, "symmetry": "Eu (⊥ c)", "relative_intensity": 42, "raman_active": false, "kinetic_energy": "O 48%, Zn 44%"}, {"frequency_cm-1": 216, "symmetry": "Eg", "relative_intensity": null, "raman_active": true, "kinetic_energy": "O 96%"}, {"frequency_cm-1": 218, "symmetry": "Ag", "relative_intensity": null, "raman_active": true, "kinetic_energy": "O 76%, Sr 24%"}, {"frequency_cm-1": 219, "symmetry": "Eu (⊥ c)", "relative_intensity": 26, "raman_active": false, "kinetic_energy": "O 44%, Cu 42%"}, {"frequency_cm-1": 247, "symmetry": "Eu (⊥ c)", "relative_intensity": 7, "raman_active": false, "kinetic_energy": "O 67%, Zn 18%"}, {"frequency_cm-1": 265, "symmetry": "Bu", "relative_intensity": null, "raman_active": false, "kinetic_energy": "O 99%"}, {"frequency_cm-1": 270, "symmetry": "Eu (⊥ c)", "relative_intensity": 1, "raman_active": false, "kinetic_energy": "O 70%, Cu 23%"}, {"frequency_cm-1": 281, "symmetry": "Bu", "relative_intensity": null, "raman_active": false, "kinetic_energy": "O 94%"}, {"frequency_cm-1": 295, "symmetry": "Eu (⊥ c)", "relative_intensity": 100, "raman_active": false, "kinetic_energy": "O 55%, W 35%"}, {"frequency_cm-1": 306, "symmetry": "Au (∥ c)", "relative_intensity": 62, "raman_active": false, "kinetic_energy": "O 60%, W 38%"}, {"frequency_cm-1": 348, "symmetry": "Eu (⊥ c)", "relative_intensity": 1, "raman_active": false, "kinetic_energy": "O 66%, W 22%"}, {"frequency_cm-1": 395, "symmetry": "Eg", "relative_intensity": null, "raman_active": true, "kinetic_energy": "O 100%"}, {"frequency_cm-1": 434, "symmetry": "Au (∥ c)", "relative_intensity": 0, "raman_active": false, "kinetic_energy": "O 93%"}, {"frequency_cm-1": 435, "symmetry": "Eg", "relative_intensity": null, "raman_active": true, "kinetic_energy": "O 100%"}, {"frequency_cm-1": 446, "symmetry": "Bg", "relative_intensity": null, "raman_active": true, "kinetic_energy": "O 100%"}, {"frequency_cm-1": 466, "symmetry": "Bg", "relative_intensity": null, "raman_active": true, "kinetic_energy": "O 100%"}, {"frequency_cm-1": 490, "symmetry": "Bg", "relative_intensity": null, "raman_active": true, "kinetic_energy": "O 100%", "motion": "stretches W–O and Cu–O"}, {"frequency_cm-1": 581, "symmetry": "Ag", "relative_intensity": null, "raman_active": true, "kinetic_energy": "O 100%", "motion": "stretches W–O"}, {"frequency_cm-1": 586, "symmetry": "Bg", "relative_intensity": null, "raman_active": true, "kinetic_energy": "O 100%", "motion": "stretches W–O"}, {"frequency_cm-1": 590, "symmetry": "Au (∥ c)", "relative_intensity": 33, "raman_active": false, "kinetic_energy": "O 94%", "motion": "stretches W–O"}, {"frequency_cm-1": 597, "symmetry": "Eu (⊥ c)", "relative_intensity": 62, "raman_active": false, "kinetic_energy": "O 97%", "motion": "stretches W–O and Cu–O"}, {"frequency_cm-1": 617, "symmetry": "Au (∥ c)", "relative_intensity": 19, "raman_active": false, "kinetic_energy": "O 92%", "motion": "stretches W–O and Cu–O"}, {"frequency_cm-1": 625, "symmetry": "Eu (⊥ c)", "relative_intensity": 77, "raman_active": false, "kinetic_energy": "O 97%", "motion": "stretches W–O"}, {"frequency_cm-1": 730, "symmetry": "Ag", "relative_intensity": null, "raman_active": true, "kinetic_energy": "O 99%", "motion": "stretches W–O"}, {"frequency_cm-1": 818, "symmetry": "Ag", "relative_intensity": null, "raman_active": true, "kinetic_energy": "O 100%", "motion": "stretches W–O and Cu–O"}, {"frequency_cm-1": 846, "symmetry": "Ag", "relative_intensity": null, "raman_active": true, "kinetic_energy": "O 100%", "motion": "stretches W–O"}]}, "ground_state": {"method": "r²SCAN", "program": "dft", "energy_above_hull_meV_per_atom": 20, "magnetic_order": "antiferromagnetic"}, "notes_on_the_results": {"notes": ["The Born charges, as means over directions and each element's atoms, are 2.56 for Sr, 2.73 for Cu, 3.02 for Zn, 7.54 for W and −2.59 for O. A line's dipole needn't follow from the mean Born charges, since their principal values run from −4.58 to −1.59 for O.", "The remaining notes are on the crystal's structure and ground state.", "Without a U, the gap in r²SCAN of a compound with moments on an open d shell can be several times too narrow."]}, "run_times": {"this_property": ["r²SCAN finite-difference Γ-point phonons with their ground state (40 atoms, 75 k-points, spin-polarised): 50 min on 16 vCPUs (Intel Xeon).", "r²SCAN single point with Berry-phase polarisation, 26 runs (40 atoms, 5×5×5 k-mesh, spin-polarised): 33 s to 3.9 min each on 16 vCPUs, summing to 67 min.", "HSE06 single point (40 atoms, 16 k-points, spin-polarised): 1.8 min on 16 vCPUs (Intel Xeon).", "HSE06 DFPT permittivity and Born charges with their ground state (40 atoms, 16 k-points, further k-points of its own for the field's response, spin-polarised): 21 min on 32 vCPUs (Intel Xeon).", "Together these used 43 vCPU-hours."]}}